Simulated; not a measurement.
{"formula": "Mo3Se3I", "space_group": "R-3", "property": "magnetic moments under pressure", "method": {"name": "r²SCAN, from cells of slightly less and more volume with the shape and atoms relaxed, at 0 K", "program": "dft", "known_error": "In our tests of r²SCAN on three strongly magnetic metals, the net moment's fall with pressure was within 12% of the measured one in two of them, but three times too small in YFe₂, and in 29 crystals whose d ln m/d ln V was 1 or more, another meta-GGA found no magnetic order in half, and typically differed by a factor of two in the rest."}, "notes": ["The values leave out spin–orbit coupling."], "caution": "Some of these results are doubtful; see the notes after them.", "structure": {"cell": {"a": 10.207, "c": 10.859}, "sites": [["Mo", "18f", 0.013, 0.159, 0.401], ["Se", "18f", 0.0279, 0.3898, 0.2635], ["I", "6c", 0, 0, 0.1866]], "relaxed_in": "r²SCAN", "starting_structure": "a calculated one from the Materials Cloud three-dimensional crystals database, as copied in the data set Massive Atomic Diversity"}, "values": {"log_moment_slope_with_log_volume": null, "hydrostatic_bulk_modulus_GPa": 42.2}, "ground_state": {"method": "r²SCAN", "program": "dft", "energy_above_hull_meV_per_atom": 0, "magnetic_order": "ferromagnetic", "kind_of_order_is_decided_in_this_method": false}, "notes_on_the_results": {"notes": ["With 2% less and more volume (steps of 0.02 in ln V), and the shape and atoms relaxed, in the same magnetic order, the pressure changes by +0.89 and −0.79 GPa, which is a bulk modulus of 42.2 GPa. Each 1% of volume changes a by 0.31% and c by 0.38%.", "The integral of the spin density's size, which is 0.14 μB per atom, changes by −4.63% when squeezed and by +1.63% when stretched. Those make no single slope, as where the spin state changes. The squeezed side alone gives a d ln m/d ln V of 2.32 and the stretched side 0.82, and neither counts as a result.", "Its elastic constants didn't settle whether the structure is mechanically stable, and these results are for it with its symmetry kept.", "The remaining notes are on the crystal's structure and ground state.", "The magnetic order is undecided, since the lowest states are too close to rank with confidence. DFT often gives a metal weak moments that the real one lacks, so this one's may not be real."]}, "run_times": {"this_property": ["r²SCAN relaxation in a fixed cell, 5 runs (14 atoms, 275 k-points, spin-polarised): from 33 s (1 step) to 92 s (5 steps) on 16 vCPUs (AMD EPYC), summing to 5.4 min."]}}